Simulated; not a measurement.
{"formula": "MnInMoF6", "space_group": "P-31c", "property": "refractive index and optical absorption", "method": {"name": "r²SCAN+U by independent particles, moved to HSE06's gap, without excitons, local fields, phonons or spin–orbit coupling", "program": "dft", "known_error": "We have no test on magnets, and in our tests on 54 other crystals with direct gaps over 1.2 eV, it missed the refractive index measured below the gap by 3% on average."}, "notes": ["In a magnet one shift for all transitions is crude, and those within an ion's own shell, which colour many such crystals, are missing.", "Spin–orbit coupling, which is left out, may change the gap and this spectrum.", "The onsets share the error of HSE06's gap. In our tests on 44 magnetic insulators of 3d metals, HSE06 missed the measured gap, mostly an edge of absorption, by 0.7 eV on average, and was usually too wide.", "The remaining notes are on the crystal's structure and ground state.", "The gap in r²SCAN+U may be too narrow, but a U on Mo or W can also open a gap in a crystal that is really a metal.", "r²SCAN+U can choose the wrong magnetic order, or give one to a crystal that really has none."], "caution": "The crystal's structure or ground state is in some doubt; see the notes after the results.", "values": {"refractive_index_at_long_wavelengths": 1.65, "electronic_permittivity": 2.73, "refractive_index_at_589_nm": 1.69, "refractive_index_at_589_nm_by_polarisation": {"across c": 1.7, "along c": 1.67}, "birefringence_at_long_wavelengths": 0.022, "birefringence_at_589_nm": 0.026, "abbe_number": 22, "onset_of_direct_absorption_at_1_per_μm_eV": 4.13, "onset_above_band_gap_eV": 0.25, "onset_of_direct_absorption_at_10_per_μm_eV": 4.35, "direct_absorption_at_589_nm_per_μm": 0, "efficiency_of_an_ideal_solar_cell_0.5_μm_thick_by_direct_absorption_percent": 0.0}, "structure": {"cell": {"a": 5.67, "c": 11.472}, "sites": [["Mn", "2c", "1/3", "2/3", 0.25], ["In", "2b", 0, 0, 0], ["Mo", "2d", "2/3", "1/3", 0.25], ["F", "12i", 0.0079, 0.3717, 0.6551]], "relaxed_in": "r²SCAN+U (U = 1.7 eV on Mn and 2.7 eV on Mo)", "starting_structure": "a calculated one from the Alexandria database"}, "ground_state": {"method": "r²SCAN+U", "program": "dft", "energy_above_hull_meV_per_atom": 65, "magnetic_order": "ferromagnetic", "kind_of_order_is_decided_in_this_method": false}, "notes_on_the_results": {"notes": ["Every transition is moved up by 0.39 eV, which makes the least direct gap 4.01 eV, as in HSE06. The band gap in HSE06 is 3.88 eV, and without phonons nothing is absorbed between the two.", "The transition across r²SCAN+U's least direct gap, at M, is weak: its Kane energy 2|p|²/m is 0.08 eV, as a mean over polarisations (0.01 across c and 0.22 along c). The first transition at that point whose mean Kane energy is 1 eV or more lies 0.89 eV higher.", "Some polarisation reaches 1 per μm at 4.13 eV, and at 4.49 eV all of them do, a spread of 0.36 eV. By axis, it is first reached at 4.13 eV across c and 4.49 eV along c.", "Up to 11 eV, the mean ε₂, smoothed by 0.1 eV, has peaks of 3.2 at 5.6 eV, 2.9 at 6.4 eV and 2.9 at 9.3 eV.", "The remaining notes are on the crystal's structure and ground state.", "The lowest calculated mixture of competing phases rests on the fitted energy of Mo, with which that metal's compounds are usually off by 0.1 eV for each of its atoms, and seldom by over 0.3. Alloys and other metal-rich compounds of Mo are left out in r²SCAN+U, and one of them might lower the mixture.", "The magnetic order is undecided, since the lowest states are too close to rank with confidence.", "The gap depends on the order: in r²SCAN+U and on the same k-points, another state, with opposed spins and no net moment, has a gap that is 0.28 eV wider."]}, "run_times": {"this_property": ["HSE06 single point with band energies (18 atoms, 32 k-points, bands at 1 k-point, spin-polarised): 40 s on 16 vCPUs (AMD EPYC).", "PBEsol+U single point (18 atoms, 12 k-points, spin-polarised): 6 s on 4 vCPUs (AMD EPYC).", "HSE06 single point (18 atoms, 32 k-points, spin-polarised): 28 s on 16 vCPUs (AMD EPYC).", "r²SCAN+U single point with independent-particle optics (18 atoms, 150 k-points, 75-point k-mesh for the optics, 176 bands, k·p interpolation between the k-points, spin-polarised): 49 s on 16 vCPUs (AMD EPYC).", "r²SCAN+U single point with independent-particle optics (18 atoms, 150 k-points, 1 k-point for the optics, 55 empty bands, spin-polarised): 35 s on 16 vCPUs (AMD EPYC).", "Together these used 41 vCPU-minutes."]}}